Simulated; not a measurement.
{"formula": "MgS", "space_group": "Fm-3m", "property": "the elastic constants, and the bulk, shear and Young's moduli", "method": {"name": "small strains, starting from the crystal as relaxed in optB88-vdW", "program": "VASP 6.6.1", "run_in": "optB88-vdW", "as_run": ["VASP strained the relaxed crystal, in optB88-vdW."], "in_general": "The cell is strained slightly along each independent direction, its atoms are relaxed, and the elastic constants are read from the stresses, in the ground state's own method and magnetic order. The moduli are Hill's means for a dense polycrystal at 0 K. They say how a perfect crystal gives at first, and nothing of when it yields or breaks. Our DFT code, VASP or ABINIT gives the forces and stresses, and our own scripts fit the constants to them. Outside our DFT code they also relax the atoms, and they correct VASP's stress for its cutoff."}, "notes": ["VASP strained the relaxed crystal, in optB88-vdW."], "structure": {"cell": {"a": 5.217}, "sites": [["Mg", "4a", 0, 0, 0], ["S", "4b", 0.5, 0.5, 0.5]], "relaxed_in": "optB88-vdW", "starting_structure": "a measured one from the Crystallography Open Database"}, "values": {"bulk_modulus_in_GPa": 76, "shear_modulus_in_GPa": 55, "Young's_modulus_in_GPa": 132}, "notes_on_the_results": {"notes": ["Elastic constants in GPa (atoms relaxed under strains of about 1%): C₁₁ = 145, C₁₂ = 41.8, C₄₄ = 56.6.", "A polycrystal, by Hill's mean: bulk modulus 76.4 GPa, shear modulus 54.6 GPa, Young's modulus 132 GPa, Poisson's ratio 0.21."]}, "run_times": {"this_calculation": ["The learned potential PET-OMat, finite-difference Hessian to precondition DFT's relaxation, 2 runs (2 atoms): 1 to 2 s each on 4 vCPUs (AMD EPYC).", "VASP, optB88-vdW relaxation in a fixed cell for the elastic constants, 2 runs (2 atoms, 8×8×8 k-mesh, 1 step): 17 s each on 16 vCPUs.", "Together these used 9.3 vCPU-minutes."]}}